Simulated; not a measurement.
{"formula": "Ra2UTiO6", "space_group": "I4/mmm", "property": "magnetic ground state among collinear orders", "method": {"name": "r²SCAN+U (U = 1 eV on uranium and 1.4 eV on Ti)", "program": "dft", "known_error": "On oxides and halides of Ce and uranium we have tested it on only two measured magnets, which are too few to give its error."}, "notes": ["The moments are spins alone, and a site's is that within a sphere whose radius is about 0.4 of its atom's shortest bond.", "The values with spin–orbit coupling rest on a further run, with no atom moved and the spins started along c. All the others leave it out. A small change in an actinide's spin doesn't show that the coupling matters little.", "Nearly all the compounds of Ra from which the hull is built are copies of like elements' compounds, so a missing competing phase is likelier than usual.", "The moments on uranium are the spins alone, without the orbital moment, which opposes the spin and is usually as large or larger. The real moments on uranium, and their order, may be quite different, or they may vanish.", "In our tests on oxides, the gap in r²SCAN with a U missed measured ones by 0.5 eV on average, and was about as often too wide as too narrow.", "With spin–orbit coupling a gap in r²SCAN+U is usually too narrow, so it needn't be nearer the real one than the gap without."], "caution": "Some of these results are doubtful; see the notes after them.", "structure": {"cell": {"a": 6.063, "c": 8.434}, "sites": [["Ra", "4d", 0, 0.5, 0.25], ["U", "2a", 0, 0, 0], ["Ti", "2b", 0, 0, 0.5], ["O", "4e", 0, 0, 0.2624], ["O", "8h", 0.2498, 0.2498, 0]], "relaxed_in": "r²SCAN+U (U = 1 eV on uranium and 1.4 eV on Ti)", "starting_structure": "a guess, made by putting other elements into another crystal's structure, with its cell estimated from like compounds, by learned potentials and a fit to DFT's volumes"}, "values": {"magnetic_order": "antiferromagnetic", "kind_of_order_is_decided_in_this_method": true, "net_moment_μB_per_formula_unit": 0.0, "site_moments_μB": {"U": [0.89, -0.89], "Ti": [0.67, -0.67]}, "with_spin_orbit": {"sizes_of_spin_moments_μB": {"U": 0.83, "Ti": 0.68}}, "without_it_on_the_same_k_points": {"sizes_of_spin_moments_μB": {"U": 0.89, "Ti": 0.67}}, "list_of_orders": [{"order": "the ground state's order (spins opposed in all of the Ti–U pairs at 4.22 Å and half at 4.29 Å)", "energy_meV_per_magnetic_atom": -2.2}, {"order": "spins opposed in none of the Ti–U pairs at 4.22 Å and half at 4.29 Å", "energy_meV_per_magnetic_atom": -1.2}, {"order": "spins opposed in all of the Ti–U pairs at 4.22 Å and none at 4.29 Å", "energy_meV_per_magnetic_atom": -1.1}, {"order": "parallel spins", "energy_meV_per_magnetic_atom": 0}, {"order": "Ti opposed to U (spins opposed in all of the Ti–U pairs at 4.22 Å and all at 4.29 Å)", "energy_meV_per_magnetic_atom": 3.3}]}, "ground_state": {"method": "r²SCAN+U", "program": "dft", "energy_above_hull_meV_per_atom": 0}, "notes_on_the_results": {"notes": ["By their coarse meshes of k-points, the list's energies can be several meV off.", "The crystal's relaxation began in space group Fm-3m with 10 atoms in the primitive cell, and didn't keep that symmetry.", "Spins are opposed in all of the Ti–U pairs at 4.22 Å and in half at 4.29 Å. The pairs that O bridges at over 140° are Ti–O–U at 4.22 Å (180°), all opposed; and Ti–O–U at 4.29 Å (180°), half opposed.", "This is the lowest state found from eight collinear starts. The list's distances and energies, per U or Ti atom, are from rougher runs with fewer k-points, on the structure relaxed from parallel spins. With the two compared states relaxed and with the full k-points, this state lies 2.3 meV per U or Ti atom below parallel spins. The list leaves out further states, from 0.0 up.", "The electrons with a U may settle in several states, and this is the lowest that a search found in this cell. The orbitals with a U have less symmetry than the starting structure, and the atoms were free to follow. An order of f orbitals can distort a crystal far more here than it really does. A run that starts from free atoms' orbitals, with high parallel spins, ends instead in a metal. Before DFT's relaxation, which may have begun from a structure that a learned potential had relaxed, that lies 26 meV per atom above the lowest state that a search of the orbitals finds."]}}